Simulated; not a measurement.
{"material": "amorphous Hf₆₄Al₃₆ oxynitride with 48% N", "family": "amorphous high-κ oxides", "design": {"base": "Al", "second": "Hf", "second_percent": 64, "third": null, "third_percent": 0, "fourth": null, "fourth_percent": 0, "nitrogen": 48}, "nominal_atomic_percent": {"Al": 14.59, "Hf": 25.93, "N": 28.55, "O": 30.93}, "method": "One cell of this glass, which learned potentials quenched from the melt and DFT then relaxed. One cell's values scatter about the glass's. Springs kept the hot anions from pairing. So fast a quench leaves more disorder than a real glass has, and the composition may really crystallise or unmix. VASP then calculated the cells in r²SCAN+rVV10 at one k-point, without spin. A cell counts as relaxed if no force is over 0.15 eV/Å. A learned potential proposes how the ions follow a strain or a field, and directions in which it slides are pinned. That can leave one cell's modulus a fifth too high. The moduli are Voigt's averages, an upper bound. Neighbours are counted within 1.32 times the cation's usual distance to its three nearest anions, and their means are over the cations. The mean bond length averages each kind of bond's median. The formation energy is from the elements' crystals and molecules, whose runs had their own cutoff and k-meshes, with no correction. The electrons' responses are plain r²SCAN's. The spectrum is of independent electrons on a finer mesh, with the empty bands raised by HSE06's shift. Tauc's line is fitted where α is 30,000 to 200,000 per cm, and no gap is given where it ends well below the cells' lowest transitions. The index is at 633 nm, from ε∞ in a finite field, with that spectrum's dispersion.", "check_against_measurements": {"summary": "Against measurements on dense films and bulk glasses of oxides and oxynitrides, this method's mean error, and its root-mean-square error in a change, were: density 1% low and 5% (45 cases); Young's modulus 18% low and 21% (29 cases); index 1% high and 3% (34 cases); dielectric constant κ 3% low and 37% (76 cases); Tauc gap 13% low and 23% (31 cases, and 1 with no value). Over amorphous materials of all sorts, they were 1% high and 2% for 50 bond lengths, and 1% high and 13% for 53 coordination numbers. No formation energy or thermal conductivity was compared.", "properties": {"density": {"bar": "met", "least_change_taken_as_resolved": "12%"}, "Young's modulus": {"bar": "missed, with an error in a change of 21% (23% among films), against a bar of 11% and 64% for predicting no change", "least_change_taken_as_resolved": "26%"}, "refractive index": {"bar": "missed, with an error in a change of 4.1% among films, against a bar of 3.5% and 19% for predicting no change", "least_change_taken_as_resolved": "7%"}, "dielectric constant κ": {"bar": "missed, with an error in a change of 37% (45% among films), against a bar of 15% and 90% for predicting no change", "least_change_taken_as_resolved": "57%"}, "Tauc gap": {"bar": "missed, with an error in a change of 23%, against a bar of 9% and 39% for predicting no change", "least_change_taken_as_resolved": "26%"}, "mean bond length": {"bar": "missed, with an error in a change of 2.7% among films, against a bar of 2% and 22% for predicting no change", "least_change_taken_as_resolved": "4%"}, "mean coordination number": {"bar": "missed, with an error in a change of 13% (15% among films), against a bar of 10% and 69% for predicting no change", "least_change_taken_as_resolved": "17%"}}}, "atoms_in_the_cell": {"Al": 15, "Hf": 26, "N": 29, "O": 31}, "density_g_per_cm3": 7.87, "youngs_modulus_gpa": 171.956, "mean_coordination": 5.244, "mean_bond_length_angstrom": 2.046, "formation_energy_ev_per_atom": -2.548, "static_dielectric_constant": 17.304, "refractive_index": 2.285, "tauc_gap_ev": 3.502, "bulk_modulus_gpa": 143.651, "shear_modulus_gpa": 66.112, "electronic_dielectric_constant": 4.946, "hse06_gap_between_levels_at_gamma_ev": 3.559, "failures": [], "structure_from_the_learned_potential": {"cubic_cell_side_angstrom": 10.793, "positions_angstrom": {"Al": [[2.056, 5.162, 9.36], [1.609, 9.262, 1.657], [8.475, 6.462, 9.193], [6.517, 7.242, 7.056], [3.507, 5.014, 0.58], [4.049, 7.986, 1.888], [9.514, 8.676, 0.336], [6.966, 7.455, 3.615], [2.892, 6.42, 3.982], [0.387, 7.158, 2.807], [2.316, 3.183, 6.945], [4.541, 8.473, 5.112], [8.775, 1.656, 1.197], [3.044, 3.433, 3.062], [10.211, 4.476, 8.034]], "Hf": [[7.668, 9.99, 5.58], [7.348, 2.04, 4.151], [5.041, 1.833, 1.62], [3.271, 0.32, 7.162], [4.369, 0.904, 4.366], [7.695, 3.637, 9.962], [9.044, 0.049, 9.254], [1.117, 8.616, 8.561], [4.316, 10.232, 10.227], [6.417, 1.44, 7.257], [4.857, 3.958, 5.45], [10.62, 4.429, 0.667], [9.682, 10.041, 3.194], [7.975, 4.787, 6.135], [10.495, 1.063, 6.437], [9.689, 7.206, 5.816], [1.87, 6.195, 6.595], [0.1, 4.087, 4.57], [1.214, 1.426, 2.099], [5.11, 5.332, 8.303], [1.614, 9.042, 4.991], [8.4, 5.073, 2.739], [1.488, 1.052, 9.812], [6.833, 10.052, 1.73], [4.438, 2.49, 9.501], [6.353, 6.83, 0.327]], "N": [[2.495, 10.064, 8.871], [9.241, 0.362, 4.891], [10.281, 5.62, 2.369], [8.317, 7.099, 7.44], [10.269, 5.319, 6.333], [8.685, 3.626, 1.142], [8.003, 0.124, 7.519], [0.749, 2.748, 5.914], [3.373, 4.749, 6.818], [7.716, 9.191, 3.504], [10.68, 0.88, 8.508], [5.515, 2.755, 3.638], [6.347, 0.603, 5.302], [7.079, 6.416, 2.079], [4.952, 0.535, 8.371], [6.863, 5.492, 9.621], [3.627, 10.026, 5.366], [8.796, 10.243, 0.928], [10.517, 8.303, 4.144], [8.127, 6.305, 4.621], [3.112, 7.399, 5.524], [2.281, 7.705, 2.815], [6.053, 5.494, 6.432], [9.79, 5.211, 9.705], [3.083, 1.607, 2.956], [0.687, 8.081, 6.685], [3.736, 4.49, 9.632], [3.52, 1.211, 0.055], [3.853, 2.147, 6.037]], "O": [[10.026, 1.332, 2.465], [5.597, 8.68, 0.795], [8.652, 3.638, 7.854], [0.756, 2.539, 0.334], [5.171, 10.775, 2.694], [1.258, 10.71, 6.175], [6.82, 3.078, 5.906], [8.458, 1.69, 10.192], [1.07, 10.713, 0.653], [8.821, 3.63, 4.349], [6.167, 8.445, 5.834], [3.711, 4.849, 3.935], [7.321, 1.334, 2.213], [3.16, 9.125, 0.814], [0.084, 8.272, 1.375], [5.306, 7.31, 8.375], [1.233, 3.465, 2.936], [8.213, 7.654, 10.505], [1.739, 5.293, 0.311], [2.601, 2.059, 8.343], [4.354, 6.469, 0.968], [5.061, 7.824, 3.486], [1.313, 5.742, 4.563], [3.835, 3.662, 1.543], [1.159, 4.208, 8.196], [6.024, 3.177, 8.368], [10.193, 9.017, 9.516], [1.974, 6.787, 8.676], [5.928, 2.976, 0.117], [5.945, 0.344, 0.219], [1.123, 10.287, 3.127]]}}, "structure_relaxed_by_dft": {"cubic_cell_side_angstrom": 10.786, "positions_angstrom": {"Al": [[2.029, 5.167, 9.366], [1.602, 9.237, 1.65], [8.473, 6.467, 9.196], [6.508, 7.246, 7.065], [3.498, 5.018, 0.58], [4.038, 7.974, 1.887], [9.504, 8.683, 0.335], [6.97, 7.467, 3.623], [2.875, 6.408, 3.981], [0.378, 7.141, 2.807], [2.322, 3.181, 6.949], [4.537, 8.456, 5.106], [8.774, 1.624, 1.196], [3.027, 3.436, 3.034], [10.208, 4.459, 8.036]], "Hf": [[7.658, 9.985, 5.612], [7.367, 2.033, 4.144], [5.057, 1.843, 1.612], [3.275, 0.317, 7.163], [4.364, 0.896, 4.361], [7.692, 3.637, 9.968], [9.037, 0.047, 9.244], [1.112, 8.62, 8.558], [4.337, 10.214, 10.221], [6.399, 1.467, 7.261], [4.862, 3.961, 5.432], [10.616, 4.407, 0.688], [9.674, 10.033, 3.196], [7.965, 4.779, 6.144], [10.506, 1.076, 6.429], [9.682, 7.199, 5.816], [1.847, 6.175, 6.59], [0.093, 4.083, 4.538], [1.221, 1.402, 2.103], [5.084, 5.341, 8.295], [1.611, 9.04, 4.988], [8.367, 5.061, 2.73], [1.49, 1.043, 9.812], [6.821, 10.038, 1.723], [4.418, 2.497, 9.493], [6.341, 6.832, 0.319]], "N": [[2.507, 10.057, 8.867], [9.244, 0.354, 4.893], [10.267, 5.588, 2.401], [8.307, 7.103, 7.436], [10.274, 5.31, 6.339], [8.678, 3.614, 1.159], [7.974, 0.124, 7.521], [0.774, 2.752, 5.892], [3.376, 4.745, 6.82], [7.735, 9.192, 3.509], [10.688, 0.843, 8.487], [5.527, 2.761, 3.63], [6.353, 0.609, 5.304], [7.092, 6.454, 2.072], [4.952, 0.551, 8.381], [6.862, 5.497, 9.609], [3.645, 10.019, 5.384], [8.8, 10.26, 0.935], [10.511, 8.289, 4.144], [8.109, 6.286, 4.616], [3.097, 7.395, 5.512], [2.268, 7.676, 2.795], [6.042, 5.502, 6.43], [9.778, 5.194, 9.706], [3.08, 1.62, 2.964], [0.684, 8.08, 6.676], [3.716, 4.496, 9.625], [3.52, 1.209, 0.058], [3.888, 2.145, 6.06]], "O": [[10.02, 1.343, 2.479], [5.587, 8.686, 0.756], [8.654, 3.614, 7.849], [0.747, 2.527, 0.325], [5.182, 10.779, 2.696], [1.276, 10.716, 6.16], [6.824, 3.083, 5.885], [8.484, 1.703, 10.177], [1.067, 10.693, 0.649], [8.825, 3.627, 4.358], [6.174, 8.425, 5.812], [3.689, 4.837, 3.925], [7.318, 1.323, 2.213], [3.159, 9.126, 0.823], [0.072, 8.254, 1.37], [5.307, 7.331, 8.392], [1.224, 3.471, 2.9], [8.204, 7.662, 10.507], [1.725, 5.296, 0.327], [2.594, 2.054, 8.342], [4.359, 6.464, 0.971], [5.06, 7.85, 3.466], [1.304, 5.733, 4.56], [3.848, 3.664, 1.529], [1.158, 4.195, 8.2], [5.988, 3.21, 8.348], [10.179, 9.009, 9.508], [1.944, 6.785, 8.671], [5.937, 2.969, 0.103], [5.96, 0.353, 0.214], [1.141, 10.27, 3.12]]}}, "run_times": ["melt and quench on the learned potential PET-MAD-S 1.6 (with VASP's single points, to correct its pressure), 5 runs (99 to 101 atoms): 5,675 to 7,960 s each on 4 vCPUs (AMD EPYC).", "r²SCAN+rVV10 relaxation in VASP, 6 runs (99 to 101 atoms): 381 to 1,025 s each on 16 vCPUs (AMD EPYC, Intel Xeon).", "r²SCAN response to a field in VASP, 4 runs (99 to 101 atoms): 874 to 1,626 s each on 16 vCPUs (AMD EPYC, Intel Xeon).", "r²SCAN+rVV10 force constants in VASP, 4 runs (99 to 101 atoms): 406 to 815 s each on 16 vCPUs (AMD EPYC, Intel Xeon).", "r²SCAN+rVV10 elastic constants in VASP, 6 runs (99 to 101 atoms): 728 to 1,077 s each on 16 vCPUs (AMD EPYC, Intel Xeon).", "HSE06 levels in VASP, 4 runs (99 to 101 atoms): 244 to 270 s each on 16 vCPUs (AMD EPYC, Intel Xeon).", "r²SCAN optical spectrum in VASP, 4 runs (99 to 101 atoms): 727 to 981 s each on 16 vCPUs (AMD EPYC).", "melt and quench on the learned potential PET-MAD-S 1.6 (99 atoms): 4,198 s on 4 vCPUs (Intel Xeon)."]}